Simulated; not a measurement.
{"what": "Decomposition of SiBr2(CH3)2 in the gas", "formula": "SiC2H6Br2", "about": "The first step by which one uncharged molecule falls into two, in the gas, which competes with atomic layer deposition. Routes of several steps, chains of radicals, reactions between molecules and those on surfaces weren't searched, and any of them can be far faster. The molecule is a precursor, a co-reactant or a possible by-product of a cycle that deposits a conductor, and may never have been made. Formulas show which atoms are joined, and no multiple bonds.", "method": {"program": "The DFT code, in Gaussian basis sets, with all electrons and scalar relativity (X2C), but for the values that are marked as in plane waves.", "search": "The learned potential OrbMol-v2 searched each species' shapes, conformers and spins. It also ranked the breaking of every bond outside a ring, and the usual eliminations, in which an atom or group moves through a ring of up to six to another that then leaves. It sought the saddles of up to six with low products. DFT followed the loss of each ligand from a metal, and what the potential found likeliest of the rest. Retro-ene steps, those that break two bonds of a ring, and most within one alkyl group weren't searched.", "structures": "The lowest few forms of each low spin, and the saddles, were relaxed in PBE0-D3(BJ), which also gave the harmonic vibrations. That used x2c-TZVPPall on C and H, and the energies' basis on other atoms.", "energies": "Single points on those structures, each with a search for lower electronic states, in x2c-TZVPPall (quadruple zeta from K on) with added diffuse functions, and with no counterpoise correction. Open shells are unrestricted, and so is a singlet where that lowers it. Each species has the spin that is lowest in ωB97M-V, which is the main method, and a saddle has the molecule's. ωB97M(2) is a double hybrid, which can fail badly for a partly filled d shell.", "CCSD(T)": "On restricted Hartree–Fock orbitals, in x2c-TZVPPall, plus MP2's change on going to x2c-QZVPPall with added diffuse functions. Hf to Hg instead have cc-pwCVTZ-PP and cc-pwCVQZ-PP, with core potentials. The valence is correlated, with any shells just under it. It isn't extrapolated to a complete basis.", "plane_waves": "Four functionals that are used on metals' surfaces are shown for comparison, and enter no rate. They are PAW single points on the same structures and spins, with 10 Å or more between periodic images, and cutoffs centred on 510 or 570 eV. RPBE has no dispersion, and optB88-vdW is close kin to rev-vdW-DF2, so their agreement shows little.", "thermal_terms": "An ideal gas of rigid rotors with unscaled harmonic vibrations, in one conformer. The entropy of modes under about 100 cm⁻¹ is damped by Grimme's formula. All the methods share these terms, and the spin–orbit shift.", "charges_and_bond_orders": "Intrinsic charges come from the DFT code's own form of intrinsic atomic orbitals, and bond orders are Wiberg–Mayer indices in similar orbitals.", "rates": "A channel with a saddle has transition-state theory's rate, with no tunnelling. One without is a rough ceiling, as no path was calculated: the equilibrium constant, times the rate at which its products would rejoin at every collision of hard spheres 5 Å across. That ceiling and kT/h cap every channel. A barrier to rejoining, a change of spin or the need to line up can make the real rate lower by powers of ten. Each is then slowed to 100 Pa of N2 by Lindemann and Hinshelwood's formula, with strong collisions and harmonic states. They're forward rates alone, and an error of 10 kJ/mol changes one 8-fold at 300 °C. The shared entropies' error can be tenfold too, and isn't in the spread."}, "check_against_measurements": "A check on 9 measured activation energies (of β-hydride elimination from alkyls of B, Al and Ga, and of the decay of SiH4, Si2H6 and GeH4) missed its marks, as only 5 gave a saddle in PBE0. With ωB97M-V added for such saddles, 9 of the same cases give one, and ωB97M-V is off by a mean of 10 kJ/mol (6.3%), and most on Si2H6, whose saddle lies under its products. Its changes between like molecules are 83% off, and too few are clear for a verdict. On 36 measured main-group bond enthalpies (nearly all to H, halogens or alkyls, and none of them to Ga or In), ωB97M-V is off by a mean of 10 kJ/mol (3.1%), and passes the marks that were set beforehand. Those had too few cases like this molecule's fastest channel to check it. Against 5 measured rates of silanes' and aluminium alkyls' eliminations at high pressure, the rates were off by a mean factor of 18.1 in ωB97M-V, 19.8 in PBE0-D3(BJ) and 86.0 in r²SCAN-D4. As free-energy barriers, in ωB97M-V, 8 differences between them of over 0.2 eV (0.68 on average) were 29% off, and 100% had the right sign. So ωB97M-V missed our pass mark (tenfold, with differences under 50% off and 85% right in sign). No transition metal's rate was checked, nor the slowing at low pressure.", "searched": {"starts_of_the_molecule": 16, "channels_ranked_by_the_learned_potential": 8, "saddles_sought": 4, "saddles_that_it_found": 3}, "doubts": ["Some of these results are doubtful; see the notes after them."], "channels": [{"reaction": "SiBr2(CH3)2 → SiBr(CH2)(CH3) + HBr", "how": "H moves from C to Br through a ring of 4 atoms, and the bond between that Br and Si breaks", "products_less_the_molecule": {"enthalpy_at_298_K_kJ_per_mol": {"ωB97M-V": 324.8, "PBE0-D3(BJ)": 329.2, "r²SCAN-D4": 323.4, "ωB97M(2)": 326.5, "CCSD(T)": 319.9}, "agreement": "They agree on its sign, and span 9 kJ/mol, or 3% of ωB97M-V's.", "the_same_in_plane_waves": {"rev-vdW-DF2": 303.6, "r²SCAN+rVV10": 327.2, "optB88-vdW": 306.0, "RPBE": 283.9}, "PBE0-D3(BJ)_entropy_at_298_K_and_1_bar_J_per_mol_K": 154}, "saddle": {"notes": "It's the lowest of 16 tries with the learned potential, refined in PBE0-D3(BJ). It was followed downhill to both sides in PBE0-D3(BJ). In ωB97M-V's enthalpy it lies below the separate products.", "over_the_molecule": {"enthalpy_at_298_K_kJ_per_mol": {"ωB97M-V": 316.4, "PBE0-D3(BJ)": 299.3, "r²SCAN-D4": 290.6, "ωB97M(2)": 318.7, "CCSD(T)": 315.6}, "agreement": "They agree on its sign, and span 28 kJ/mol, or 9% of ωB97M-V's.", "the_same_in_plane_waves": {"rev-vdW-DF2": 271.9, "r²SCAN+rVV10": 292.0, "optB88-vdW": 275.5, "RPBE": 268.7}, "PBE0-D3(BJ)_entropy_at_298_K_and_1_bar_J_per_mol_K": 20}, "in_PBE0-D3(BJ)": {"imaginary_wavenumber_cm⁻¹": 429, "breaking": [{"bond": "C–H", "length_Å": 1.503, "PBE0_order": 0.34}, {"bond": "Si–Br", "length_Å": 3.557, "PBE0_order": 0.12}], "forming": [{"bond": "Br–H", "length_Å": 1.649, "PBE0_order": 0.55}], "atoms_Å": "C 0.000 0.000 0.000; H 0.185 0.941 -0.520; H -1.069 -0.128 0.173; H 0.511 0.026 0.966; Si 0.699 -1.395 -0.969; C 1.929 -1.246 -2.166; H 2.034 -0.295 -2.679; H 2.285 -2.114 -2.708; H 2.942 -1.054 -1.072; Br 0.213 -3.348 -0.151; Br 4.019 -0.775 0.145"}}, "forward_rate_at_300_°C": {"log10_per_s_in_100_Pa_of_N2": {"ωB97M-V": -15.0, "PBE0-D3(BJ)": -13.4, "r²SCAN-D4": -12.6, "ωB97M(2)": -15.2, "CCSD(T)": -14.9}, "in_ωB97M-V": {"at_high_pressure": {"log10_per_s": -15.0, "Arrhenius_energy_kJ_per_mol": 317, "log10_of_the_prefactor_per_s": 13.9}, "log10_of_the_share_of_10_Pa_of_this_reactant_that_this_step_alone_would_split_at_equilibrium": -8.7}}}, {"reaction": "SiBr2(CH3)2 → SiBr2CH3 + CH3", "how": "a covalent bond breaks", "products_less_the_molecule": {"enthalpy_at_298_K_kJ_per_mol": {"ωB97M-V": 389.6, "PBE0-D3(BJ)": 367.9, "r²SCAN-D4": 350.1, "ωB97M(2)": 389.6, "CCSD(T)": 381.8}, "agreement": "They agree on its sign, and span 39 kJ/mol, or 10% of ωB97M-V's.", "the_same_in_plane_waves": {"rev-vdW-DF2": 359.4, "r²SCAN+rVV10": 352.0, "optB88-vdW": 355.1, "RPBE": 328.1}, "PBE0-D3(BJ)_entropy_at_298_K_and_1_bar_J_per_mol_K": 171}, "ceiling_on_the_forward_rate_at_300_°C": {"log10_per_s_in_100_Pa_of_N2": {"ωB97M-V": -16.6, "PBE0-D3(BJ)": -14.6, "r²SCAN-D4": -13.0, "ωB97M(2)": -16.6, "CCSD(T)": -15.9}, "in_ωB97M-V": {"at_high_pressure": {"log10_per_s": -16.6, "Arrhenius_energy_kJ_per_mol": 388, "log10_of_the_prefactor_per_s": 18.7}, "log10_of_the_share_of_10_Pa_of_this_reactant_that_this_step_alone_would_split_at_equilibrium": -11.3}}}, {"reaction": "SiBr2(CH3)2 → SiBr(CH3)2 + Br", "how": "a covalent bond breaks", "products_less_the_molecule": {"enthalpy_at_298_K_kJ_per_mol": {"ωB97M-V": 402.6, "PBE0-D3(BJ)": 394.0, "r²SCAN-D4": 392.6, "ωB97M(2)": 407.7, "CCSD(T)": 403.2}, "agreement": "They agree on its sign, and span 15 kJ/mol, or 4% of ωB97M-V's.", "the_same_in_plane_waves": {"rev-vdW-DF2": 388.1, "r²SCAN+rVV10": 395.6, "optB88-vdW": 385.0, "RPBE": 357.7}, "spin–orbit_shift_within_those_kJ_per_mol (only degenerate radicals' and atoms' first-order lowering)": -15.4, "PBE0-D3(BJ)_entropy_at_298_K_and_1_bar_J_per_mol_K": 146}, "ceiling_on_the_forward_rate_at_300_°C": {"log10_per_s_in_100_Pa_of_N2": {"ωB97M-V": -19.4, "PBE0-D3(BJ)": -18.6, "r²SCAN-D4": -18.4, "ωB97M(2)": -19.8, "CCSD(T)": -19.4}, "in_ωB97M-V": {"at_high_pressure": {"log10_per_s": -19.4, "Arrhenius_energy_kJ_per_mol": 401, "log10_of_the_prefactor_per_s": 17.2}, "log10_of_the_share_of_10_Pa_of_this_reactant_that_this_step_alone_would_split_at_equilibrium": -12.5}}}, {"reaction": "SiBr2(CH3)2 → C2H6 + SiBr2", "how": "an elimination", "products_less_the_molecule": {"enthalpy_at_298_K_kJ_per_mol": {"ωB97M-V": 203.9, "PBE0-D3(BJ)": 212.2, "r²SCAN-D4": 217.9, "ωB97M(2)": 206.7, "CCSD(T)": 208.0}, "agreement": "They agree on its sign, and span 14 kJ/mol, or 7% of ωB97M-V's.", "the_same_in_plane_waves": {"rev-vdW-DF2": 179.7, "r²SCAN+rVV10": 220.6, "optB88-vdW": 180.0, "RPBE": 159.4}, "PBE0-D3(BJ)_entropy_at_298_K_and_1_bar_J_per_mol_K": 151}, "saddle": "In 48 tries the learned potential found no saddle that joins these, which doesn't show that there is none. It has no rate."}], "these_channels_together": {"conditions": "10 Pa of the vapour in 100 Pa of N2. In ωB97M-V at 300 °C the fastest is SiBr2(CH3)2 → SiBr(CH2)(CH3) + HBr, which has the rate of its saddle. It's for single molecules, with no oligomer counted.", "fastest_of_them_at_300_°C": "the same in every method", "log10_of_the_forward_rate_per_s": {"100 °C": {"ωB97M-V": -30.4, "PBE0-D3(BJ)": -28.2, "r²SCAN-D4": -27.4, "ωB97M(2)": -30.8, "CCSD(T)": -30.3}, "200 °C": {"ωB97M-V": -21.1, "PBE0-D3(BJ)": -19.2, "r²SCAN-D4": -18.2, "ωB97M(2)": -21.3, "CCSD(T)": -21.0}, "300 °C": {"ωB97M-V": -15.0, "PBE0-D3(BJ)": -13.4, "r²SCAN-D4": -12.5, "ωB97M(2)": -15.2, "CCSD(T)": -14.8}, "400 °C": {"ωB97M-V": -10.6, "PBE0-D3(BJ)": -9.2, "r²SCAN-D4": -8.1, "ωB97M(2)": -10.7, "CCSD(T)": -10.4}}, "spread_across_methods_in_powers_of_ten": {"100 °C": 3.3, "200 °C": 3.1, "300 °C": 2.7, "400 °C": 2.6}, "°C_at_which_the_forward_rate_reaches_0.01_per_s": {"ωB97M-V": 705, "PBE0-D3(BJ)": 650, "r²SCAN-D4": 605, "ωB97M(2)": 705, "CCSD(T)": 685}, "°C_at_which_SiBr2(CH3)2 → SiBr(CH2)(CH3) + HBr_alone_would_split_1%_of_10_Pa_of_its_reactant_at_equilibrium": {"ωB97M-V": 775, "PBE0-D3(BJ)": 790, "r²SCAN-D4": 775, "ωB97M(2)": 785, "CCSD(T)": 760}}, "species": [{"species": "SiBr2(CH3)2", "spin_in_ωB97M-V": "singlet", "in_PBE0-D3(BJ)": {"bond_lengths_Å": {"C–H": [1.09], "Si–C": [1.85], "Si–Br": [2.23]}, "dipole_moment_D": 2.4, "highest_filled_level_eV": -8.18, "orbital_gap_eV": 7.76, "zero_point_energy_kJ_per_mol": 201.2, "entropy_at_298_K_J_per_mol_K": 382, "atoms_Å": "C 0.000 0.000 0.000; H 0.517 0.960 -0.053; H -0.887 0.040 -0.635; H -0.315 -0.169 1.030; Si 1.126 -1.357 -0.566; C 1.731 -1.173 -2.307; H 0.886 -1.160 -2.998; H 2.387 -2.002 -2.574; H 2.288 -0.240 -2.412; Br 0.045 -3.294 -0.393; Br 2.888 -1.424 0.790"}}, {"species": "CH3", "spin_in_ωB97M-V": "doublet", "in_PBE0-D3(BJ)": {"bond_lengths_Å": {"C–H": [1.08]}, "atoms_Å": "C 0.000 0.000 0.000; H 0.208 0.568 0.894; H -0.318 -1.029 0.076; H 0.110 0.460 -0.970"}}, {"species": "SiBr2CH3", "spin_in_ωB97M-V": "doublet", "in_PBE0-D3(BJ)": {"bond_lengths_Å": {"C–H": [1.09], "Si–C": [1.87], "Si–Br": [2.22]}, "atoms_Å": "C 0.000 0.000 0.000; H 0.982 0.272 0.389; H -0.510 -0.642 0.719; H 0.125 -0.543 -0.940; Si -1.010 1.540 -0.304; Br -3.003 0.960 -1.103; Br 0.045 2.824 -1.783"}}, {"species": "Br", "spin_in_ωB97M-V": "doublet"}, {"species": "SiBr(CH3)2", "spin_in_ωB97M-V": "doublet", "in_PBE0-D3(BJ)": {"bond_lengths_Å": {"C–H": [1.09], "Si–C": [1.87], "Si–Br": [2.24]}, "atoms_Å": "C 0.000 0.000 0.000; H -0.750 0.792 -0.080; H 0.845 0.378 0.580; H 0.349 -0.249 -1.002; Si -0.739 -1.495 0.847; C -1.391 -1.085 2.551; H -1.844 -1.959 3.019; H -0.576 -0.732 3.187; H -2.146 -0.297 2.483; Br -2.448 -2.236 -0.398"}}, {"species": "HBr", "spin_in_ωB97M-V": "singlet", "in_PBE0-D3(BJ)": {"bond_lengths_Å": {"Br–H": [1.42]}, "atoms_Å": "Br 0.000 0.000 0.000; H 1.057 0.935 -0.142"}}, {"species": "SiBr(CH2)(CH3)", "spin_in_ωB97M-V": "singlet", "in_PBE0-D3(BJ)": {"bond_lengths_Å": {"C–H": [1.08, 1.09], "Si–C": [1.69, 1.85], "Si–Br": [2.2]}, "atoms_Å": "C 0.000 0.000 0.000; H 0.169 0.616 -0.873; H -0.127 -1.063 -0.169; Si -0.069 0.625 1.569; C -0.350 -0.311 3.141; H -0.469 -1.371 2.913; H -1.248 0.050 3.645; H 0.494 -0.182 3.819; Br 0.189 2.776 1.953"}}, {"species": "SiBr2", "spin_in_ωB97M-V": "singlet", "in_PBE0-D3(BJ)": {"bond_lengths_Å": {"Si–Br": [2.25]}, "atoms_Å": "Br 0.000 0.000 0.000; Si 0.716 -1.198 -1.760; Br 0.025 -3.267 -1.229"}}, {"species": "C2H6", "spin_in_ωB97M-V": "singlet", "in_PBE0-D3(BJ)": {"bond_lengths_Å": {"C–H": [1.09], "C–C": [1.52]}, "atoms_Å": "C 0.000 0.000 0.000; H -0.835 0.075 -0.699; H 0.750 -0.650 -0.455; H 0.440 0.995 0.092; C -0.451 -0.534 1.348; H -0.893 -1.528 1.256; H -1.201 0.117 1.803; H 0.384 -0.609 2.047"}}], "relaxed_again_in_plane_waves": {"method": "From the same search, relaxed in rev-vdW-DF2 with the spin held, and with vibrations by finite differences. Its entropy is harmonic, at 1 bar, with softer modes raised to 50 cm⁻¹.", "species": [{"species": "SiBr2(CH3)2", "in_rev-vdW-DF2": {"spin": "singlet", "entropy_at_298_K_J_per_mol_K": 386, "wavenumbers_cm⁻¹_(imaginary_as_negative)": "105 145 160 170 184 188 197 341 421 660 687 743 782 811 842 1240 1246 1396 1399 1403 1412 2948 2949 3025 3027 3041 3042"}}]}, "notes_on_the_results": {"doubts": ["The total lacks SiBr2(CH3)2 → C2H6 + SiBr2, which has no rate but may be faster."]}, "run_times": ["search over shapes, conformers and spins, with the learned potential OrbMol-v2, 8 runs (2 to 11 atoms): 8 to 33 s each on 4 vCPUs (AMD EPYC, Intel Xeon).", "rev-vdW-DF2 relaxations and vibrations in plane waves, in the DFT code (11 atoms): 602 s on 8 vCPUs (AMD EPYC).", "single points in four functionals in plane waves, in the DFT code, 11 runs (1 to 11 atoms): 52 to 257 s each on 8 vCPUs (AMD EPYC).", "PBE0-D3(BJ) relaxations and vibrations, in the DFT code, 9 runs (1 to 11 atoms): 6 to 392 s each on 4 vCPUs (AMD EPYC).", "single points in four functionals, with PBE0's charges and bond orders, in the DFT code, 10 runs (1 to 11 atoms): 5 to 140 s each on 4 vCPUs (AMD EPYC).", "survey of the ways to fall apart, with the learned potential OrbMol-v2 (11 atoms): 41 s on 4 vCPUs (AMD EPYC).", "CCSD(T) in a triple-zeta basis, and MP2 in a quadruple-zeta one, in the DFT code, 2 runs (11 atoms): 46 to 75 s each on 16 vCPUs (AMD EPYC).", "CCSD(T) in a triple-zeta basis, and MP2 in a quadruple-zeta one, in the DFT code, 4 runs (1 to 8 atoms): 4 to 8 s each on 4 vCPUs (AMD EPYC).", "CCSD(T) in a triple-zeta basis, and MP2 in a quadruple-zeta one, in the DFT code, 4 runs (3 to 10 atoms): 6 to 181 s each on 8 vCPUs (AMD EPYC).", "search for a saddle point, with the learned potential OrbMol-v2, 4 runs (11 atoms): 72 to 181 s each on 4 vCPUs (AMD EPYC).", "PBE0-D3(BJ) saddle search and vibrations, in the DFT code (11 atoms): 446 s on 4 vCPUs (AMD EPYC)."]}